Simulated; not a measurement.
{"film": "Al3Ti", "face": "Al₃Ti(110)", "precursor": "Ti(CH3)2Cp2", "co_reactants": ["Al(CH3CH(CH2)CH3)3"], "abbreviations": {"CH3CH(CH2)CH3": "isobutyl, C4H9", "CpH": "cyclopentadiene, C5H6", "Cp": "cyclopentadienyl, C5H5"}, "about": "A calculated cycle of thermal atomic layer deposition (ALD), in growth on one face of the film itself, so it says nothing of nucleation on another material. Its values are calculated, and use a measurement only where they say so. The precursor and the process may never have been tried, and volatility wasn't calculated. * marks an adsorbed species, (g) a gas and (s) a solid. Formulas show which atoms are joined, and no multiple bonds.", "caveat": "In rev-vdW-DF2's tests of this slab with Cl, CO and an adatom, a finer k-mesh than the energies' moved an energy of adsorption by up to 0.03 eV (1.9%), a wider cell (where the site was the same) by 0.007 eV (0.5%), and more held layers by 0.07 eV (4.5%), where the percentages are of those energies' mean size.", "series": ["Thermal ALD on Al₃Ti(110) with Al(CH3CH(CH2)CH3)3, in which the metal's precursor changes", "Thermal ALD on Al₃Ti(110) from Ti(CH3)2Cp2, in which the co-reactant changes", "Thermal ALD from Ti(CH3)2Cp2 and Al(CH3CH(CH2)CH3)3, in which the film or its face changes"], "conditions": "Ti(CH3)2Cp2 at 10 Pa for 2 s, then Al(CH3CH(CH2)CH3)3 at 100 Pa for 10 s, each followed by 5 s in vacuum.", "method": {"slab": "The slab was cut from the crystal at rev-vdW-DF2's lattice (a = 3.833, c = 8.610 Å), and is 8.1 Å thick, with its lowest 57% of atoms held and Al outermost. In rev-vdW-DF2 it had the lowest surface energy of 23 endings of 9 low-index faces that aren't polar, each in its smallest cell, at chemical potentials midway between those of the film's equilibria with its two neighbouring solids.", "dft": "Plane-wave PAW DFT in our DFT code. Each adsorbed fragment and each step was calculated alone on a slab about 11 to 14 Å wide. Learned potentials proposed poses and paths, and rev-vdW-DF2 gave the structures and the adsorbates' harmonic vibrations. r²SCAN+rVV10, optB88-vdW and RPBE are single points on those. optB88-vdW is close kin to rev-vdW-DF2, so their agreement shows little. RPBE has no dispersion, and can leave a molecule unbound on those structures, which acts as a false barrier to its landing, so its kinetics means little for bulky precursors.", "network": "The steps were listed by rule: the loss of each ligand, the scissions of small fragments, chosen transfers of H and of ligands, and the ways to volatile products. A step outside that list may be faster. A metal complex or silane that any of our cycles doses is taken only in the pose in which it lands, even where a step makes it on the face. Some have a form that is lower by 0.2 to about 2 eV, so such a step can be far too slow. A larger ligand breaks down only by the one or two routes that a rough search with the learned potential PET-MAD found easiest, and takes H in one order. That choice matters: for one Ru precursor, adding other cycles' carbon fragments cut the growth 7 to 600 times, and the precursor's own deposition thousands of times. The co-reactant by itself runs on all this cycle's steps, which depend on the precursor's ligands, so its own deposit, and whether growth counts as self-limited, can differ greatly between cycles on one face.", "rates": "Harmonic transition-state theory, on the adsorbates' own modes less a saddle's lowest, with those under 50 cm⁻¹ raised to that, and ideal gases with their full entropy. There's no tunnelling, and equivalent paths count once. Diffusion and a molecule's landing in its adsorbed state are assumed to have no barrier. An atom joins or leaves a solid, with no barrier, as a bare adatom. On a flat face a lone one usually lies well above the solid, so the last ligand may leave more easily at a real step or island. A metal atom can also do so with one of the face's O, as at a kink, and in a further run with one halogen. Either can give etching, which may or may not be real. Where DFT's layers of a compound film's own elements, or of Al or Zn, gather into islands, atoms also pass straight between those and the solids, which can speed etching as well as growth, though a step's values are a lone adatom's. Other atoms first have to leave theirs.", "simulation": "Our own mean-field rate equations, with 15 sites a nm² and nothing fitted to measurements, ran from the clean face for up to 100 cycles. Residues can go on building up for thousands, so even a growth that isn't marked as still changing may later fall, or stop. By-products never return, one with a metal, Si or B but no C or H leaves no faster than its vapour pressure in that functional allows (where it isn't also a reactant, and the calculated solids and 100 Pa of O2 can make it up; RPBE's is often many powers of ten above the others', and can give false etching), and the face keeps its structure. In a cycle, residues stay on top and block the face, and a solid that their chemical potentials favour is only noted. The precursor was also run by itself, on the steps that all its cycles on this face share, and once more with its metal's carbides, nitrides, oxides and phosphides free to grow and one atomic layer of the film within reach. Any carbon of its own can also become graphite, with no barrier, in a third such run, and in no other. In those three its own O, and its N except on a nitride, are crowded as its other fragments are. No other solid has a surface of its own, so the model can miss the growth of an oxide that ends a real window. The cycles ended sooner only where they repeated exactly, or were very slow to integrate. Any others are marked as still changing if their deposit varied by over 5% plus 0.005 atoms a nm² in the last 30, unless they swing. A swing's mean can depend on the time steps. The metal and each calculated compound of the film's two elements can grow, with no barrier to nucleation or to mixing, though a bare metal atom reaches a compound only through its pure solid, and one atomic layer of the earlier film can react in each cycle, or in the whole of a reactant's run by itself. Many windows rest on that depth. Bare foreign adatoms that are under 1e-20 a site name no solid, unless the face also holds islands of them, or bare carbon chains.", "crowding": "A fragment's binding weakens as in DFT's layers of it, or of one with the same two or more atoms other than H, and steeply beyond the densest, which a small cell can make too sharp for a large ligand. Any other, and NH3, is raised by the layer's spreading pressure times its van der Waals footprint, and if it's volatile by at most its binding. Any attraction in DFT's layers is left out, unless single atoms gather into islands. A gas with a calculated vapour pressure counts as volatile above 1e-4 Pa, a sharp switch that can itself start or stop the growth. Only this cycle's own layers lend their curves, so another cycle on this face may crowd the same fragment differently. A molecule that may lie on top of the layer takes almost no room, so one that evaporates slowly can pile up past a layer. A metal complex's saddle is raised as its reactants are, and any other by the mean of its two sides. There are no hydrogen bonds between unlike species, so NH3 and H2O are hindered too much. In 5678 of our rev-vdW-DF2 calculations of a fragment or a saddle in a layer of another, made after this rule was chosen, the mean rise was 0.52 eV, and 0.80 eV by this rule, whose mean error was 0.50 eV (77% of the rises' mean size). 40% of those layers were of O, CO, Cl or F, and 75% on pure metals. A full layer can jam, since a step's products need their whole size in it, which can give a false lack of growth. Growth can be very sensitive to those sizes: making one residue 7% smaller cut one cycle's a hundredfold, and giving fragments that differ only in H their own sizes, in place of one, moved some onsets by over 200 K, in several functionals alike. The model also assumes that H crowds only H, that bare metal atoms crowd only each other, that a co-reactant's own O, N, halogen, Si, B, Al or Zn species crowd only each other (but for O beside a halide or oxide precursor), and that all the rest crowd each other. In DFT's layers those groups do crowd each other. The assumption stands in for a real layer's defects and for reactions on top of it, so the groups' amounts can add up to more than a real face holds. One further run has a single group. Where a layer was calculated in two cells, and its lone fragment binds more strongly in the wider one than in the narrower, that gain is left out, as is any smaller repulsion."}, "checks_against_measurements": ["This model missed our pass mark against published processes (70% of each outcome right, and temperatures within 50 K, better than guessing their median and 75% in order). So did an earlier version, whose cases guided its changes. It ran at its own doses, on flat faces, and is fitted to no case, but wasn't built blind to any. Growth counted, self-limited or not, at any temperature that the paper tried, unless one foreign solid stayed favoured. The figures are rev-vdW-DF2's. Its new cases are too few for a pass. Of 6 processes that grew the metal, it grew it in 3, but all of those are just old cases with one more dose. In 6 that grew an oxide or a nitride, it grew no metal, but nothing else either. For 7 precursors, its temperatures of decomposition were a mean 219 K from the published ones (42% of the absolute temperature; +162 K with its sign), or 120 K (23%; +40 K) if their carbon can become graphite, against 85 K for guessing their median. Many of the published ones are only upper bounds, and one is disputed. On the old cases, which are no test of the changes, it grew the metal in 19 of the 24 that did (RPBE in 4, and rev-vdW-DF2 in 2 if every adsorbate crowds every other), and wrongly in 3 of the 11 that didn't. It was off by 78 K (16%; +58 K) in 18 lowest reported temperatures of growth, against 47 K for guessing, and by 267 K (50%; +255 K) in 8 of decomposition, or 126 K (24%; +37 K) with graphite, against 86 K. Temperatures outside 50 to 650 °C count as those ends, and without graphite 9 of the 15 precursors didn't decompose below 650 °C. Most of the processes that grew the metal burn the ligands of Ru, Rh or Ir, and none confirms the model's growth from a chloride, or of a silicide or an aluminide.", "Against the tabulated enthalpies of 26 whole reactions of 12 precursors (halides, carbonyls and RuO₄), for each molecule of precursor, the mean absolute error was 1.57 eV (47% of the mean size) in rev-vdW-DF2, 1.59 (47%) in r²SCAN+rVV10, 1.94 (57%) in optB88-vdW and 1.76 (52%) in RPBE. Every one was too far uphill in every method, so the methods' spread doesn't show this error. VASP repeated three of them in all but RPBE, and was a further 0.05 to 0.36 eV uphill (2% to 13% of the error). In rev-vdW-DF2, 93 differences between them of over 0.3 eV (5.1 on average) were 15% off, and 95% had the right sign. So rev-vdW-DF2 missed our pass mark (0.5 eV and 15%). For 3 that burn two precursors' ligands, the mean absolute error was 5.53 eV (8.9% of the mean size) in rev-vdW-DF2, 4.46 (7.1%) in r²SCAN+rVV10, 5.67 (9.1%) in optB88-vdW and 4.88 (7.8%) in RPBE. So rev-vdW-DF2 missed our pass mark (the same).", "Against 15 barriers of small molecules on Ru, Rh, Ir and NiAl, derived from measurements (three are those of functionals that match molecular beams, one of them RPBE), the mean absolute error was 0.41 eV (46% of the mean size) in rev-vdW-DF2, 0.50 (55%) in r²SCAN+rVV10, 0.35 (39%) in optB88-vdW and 0.16 (18%) in RPBE. On average rev-vdW-DF2 put the 7 from the gas 0.56 eV (77%) too low, the 5 splittings on the surface 0.29 eV (31%) too low and the 3 recombinations 0.28 eV (22%) too high. In rev-vdW-DF2, 29 differences between them of over 0.2 eV (0.87 on average) were 58% off, and 86% had the right sign. So rev-vdW-DF2 missed our pass mark (0.2 eV and 25%, with differences under 50% off and 85% right in sign). RPBE met it. Trends between faces are barely tested. No measured case had a halogen, a precursor or a large ligand, or was on Mo or a silicide.", "Against 9 binding energies of H, O and small molecules on Ru, Rh and Ir, derived from measurements, the mean absolute error was 0.33 eV (29% of the mean size) in rev-vdW-DF2, 0.49 (43%) in r²SCAN+rVV10, 0.33 (29%) in optB88-vdW and 0.29 (25%) in RPBE. In rev-vdW-DF2, all of them were too strong. RPBE's error is mostly that of NH₃ and two alkanes, which it binds too weakly or not at all. In rev-vdW-DF2, 7 differences between them of over 0.2 eV (0.61 on average) were 25% off, and 100% had the right sign. So rev-vdW-DF2 missed our pass mark (0.2 eV and 25%, with differences under 50% off and 85% right in sign). Trends between faces are barely tested. No measured case had a halogen, a precursor or a large ligand, or was on Mo or a compound."], "this_network": {"fragments": 73, "steps": {"with a saddle": 93, "with no saddle on their lowest proposed path": 6, "with an estimated top": 5}, "layers": 12}, "how_steps_are_given": "Each functional's list is the reaction energy and the barrier (electronic, in eV), and log10 of the rate constant per second at 200, 300 and 400 °C. All are for the bare face, and count from reactants that lie apart, so crowding changes them. A rate is the constant times each reactant's coverage, and a landing's is for one site at its dose's pressure. The bonds and the prefactor are rev-vdW-DF2's, and the prefactor goes with the electronic barrier at 300 °C. The lists of fastest steps rank only scissions, chosen transfers and desorption, and not additions or most other reverse steps, which may be faster.", "cycle": {"simulation": "rev-vdW-DF2's at 400 °C", "outcome": "the cycles deposit an excess of the co-reactant's metal, with solid C favoured; the co-reactant by itself, from the clean face, goes on depositing its own metal", "route": "A closed route for one unit of film, which doesn't run at any useful rate. It's pieced together from the commonest steps in any of that simulation's cycles, with a preference for taking up a co-reactant and for ordinary by-products.", "net": {"reaction": "7 Al(CH3CH(CH2)CH3)3(g) + Ti(CH3)2Cp2(g) → Al3Ti(s) + 2 Al(CH3CH(CH2)CH3)2(CH3)(g) + 2 AlCp(g) + 17 CH3C(CH2)CH3(g) + 17/2 H2(g)", "electronic energy, and free energy at 200, 300 and 400 °C with each gas at 1 bar, in eV": {"rev-vdW-DF2": [13.51, -4.51, -7.71, -10.93], "r²SCAN+rVV10": [15.7, -2.31, -5.52, -8.74], "optB88-vdW": [14.16, -3.86, -7.07, -10.28], "RPBE": [8.74, -9.28, -12.49, -15.71]}, "agreement": "The functionals agree on the sign at 300 °C, where they differ by up to 6.97 eV, or 85% of its mean size.", "by_other_methods": {"about": "Enthalpy at 298 K, partly from measurement. The gases and the solid's free atoms are in each method, in Gaussians, with rev-vdW-DF2's vibrations. The atoms condense by their elements' measured enthalpies of sublimation (CRC Handbook, 2000), and a compound forms from its elements in rev-vdW-DF2. It has no spin–orbit coupling, whose lowering of a heavy atom would put deposition further downhill. No rate or simulation uses it. Against the tabulated enthalpies of 12 reductions of gaseous halides and oxides by H₂, the mean absolute error was 0.46 eV (20% of the mean size) in ωB97M-V, 0.55 (23%) in ωB97M(2) and 0.35 (15%) in CCSD(T). So ωB97M-V missed our pass mark (0.5 eV and 15%). On the 26 reactions by which the slabs' methods were checked, the mean absolute error was 0.72 eV (21% of the mean size) in ωB97M-V, 0.85 (25%) in ωB97M(2) and 0.32 (9.4%) in CCSD(T). On the 3 that burn ligands, the mean absolute error was 1.68 eV (2.7% of the mean size) in ωB97M-V, 1.68 (2.7%) in ωB97M(2) and 0.32 (2.1%) in CCSD(T) (on the 1 that gave a value). No scored case had Rh or Ir.", "enthalpy_at_25_°C_eV": {"CCSD(T)": 12.58, "ωB97M-V": 12.65, "ωB97M(2)": 13.01}}}, "doses": [{"dose": "Ti(CH3)2Cp2", "sum": "Ti(CH3)2Cp2(g) + 7 Al* → Al3Ti(s) + 2 AlCp(g) + 2 Al(CH3)*", "steps": [{"step": "Ti(CH3)2Cp2(g) → Ti(CH3)2Cp2*", "rev-vdW-DF2": [-0.65, 0.0, 3.7, 3.7, 3.7], "r²SCAN+rVV10": [-0.68, 0.0, 3.7, 3.7, 3.7], "optB88-vdW": [-0.75, 0.0, 3.7, 3.7, 3.7], "RPBE": [0.19, 0.19, -3.3, -2.7, -2.2]}, {"step": "Ti(CH3)2Cp2* → Ti(CH3)Cp2* + CH3*", "rev-vdW-DF2": [-0.39, 0.26, 10.9, 11.3, 11.7], "r²SCAN+rVV10": [-0.26, 0.1, 12.6, 12.8, 12.9], "optB88-vdW": [-0.34, 0.22, 11.3, 11.7, 11.9], "RPBE": [0.06, 0.22, 11.4, 11.8, 12.0], "bonds_at_the_saddle": "Ti–C 3.38 Å", "log10_prefactor": 13.7}, {"step": "Ti(CH3)Cp2* → TiCp2* + CH3*", "note": "Its top isn't a converged saddle, but is held where a learned potential's was.", "rev-vdW-DF2": [0.22, 0.25, 10.3, 10.8, 11.1], "r²SCAN+rVV10": [0.21, 0.21, 11.8, 12.0, 12.1], "optB88-vdW": [0.24, 0.24, 11.0, 11.3, 11.6], "RPBE": [0.15, 0.15, 12.4, 12.5, 12.5], "log10_prefactor": 13.0}, {"step": "TiCp2* → Ti(Cp)* + (Cp)*", "rev-vdW-DF2": [-0.44, 0.12, 11.2, 11.5, 11.6], "r²SCAN+rVV10": [-0.6, 0.03, 12.1, 12.2, 12.3], "optB88-vdW": [-0.47, 0.08, 11.6, 11.8, 11.9], "RPBE": [-0.77, 0.0, 12.6, 12.6, 12.6], "bonds_at_the_saddle": "Ti–C 3.64 Å", "log10_prefactor": 12.5}, {"step": "Ti(Cp)* → Ti(cyclo[CCHCHCHCH])* + H*", "rev-vdW-DF2": [0.64, 1.7, -4.1, -1.2, 0.8], "r²SCAN+rVV10": [0.74, 1.96, -6.8, -3.5, -1.1], "optB88-vdW": [0.63, 1.76, -4.7, -1.8, 0.3], "RPBE": [0.93, 1.9, -6.2, -3.0, -0.7], "bonds_at_the_saddle": "C–H 1.62 Å", "log10_prefactor": 13.7}, {"step": "Ti(cyclo[CCHCHCHCH])* → Ti* + cyclo[CCHCHCHCH]*", "rev-vdW-DF2": [1.87, 2.01, -7.8, -4.1, -1.4], "r²SCAN+rVV10": [1.96, 2.1, -8.7, -4.8, -2.1], "optB88-vdW": [1.81, 1.95, -7.1, -3.5, -0.9], "RPBE": [1.87, 1.95, -7.1, -3.5, -1.0], "bonds_at_the_saddle": "Ti–C 3.55 Å", "log10_prefactor": 13.6}, {"step": "cyclo[CCHCHCHCH]* + H* → (Cp)*", "rev-vdW-DF2": [-0.5, 0.51, 8.1, 9.0, 9.6], "r²SCAN+rVV10": [-0.49, 0.51, 8.1, 9.0, 9.6], "optB88-vdW": [-0.48, 0.63, 6.9, 8.0, 8.8], "RPBE": [-0.67, 0.54, 7.8, 8.7, 9.4], "bonds_at_the_saddle": "C–H 1.64 Å", "log10_prefactor": 13.5}, {"step": "Al* + (Cp)* → Al(Cp)*", "times": "2", "rev-vdW-DF2": [-0.42, 0.37, 8.6, 9.3, 9.7], "r²SCAN+rVV10": [-0.59, 0.39, 8.4, 9.1, 9.6], "optB88-vdW": [-0.38, 0.39, 8.4, 9.1, 9.6], "RPBE": [-0.54, 0.38, 8.5, 9.2, 9.7], "bonds_at_the_saddle": "Al–C 2.56 Å", "log10_prefactor": 12.5}, {"step": "Al(Cp)* → AlCp(g)", "times": "2", "rev-vdW-DF2": [1.94, 1.94, -3.7, -0.3, 2.1], "r²SCAN+rVV10": [2.32, 2.32, -7.8, -3.7, -0.8], "optB88-vdW": [1.86, 1.86, -2.8, 0.4, 2.7], "RPBE": [1.3, 1.3, 3.1, 5.3, 6.8], "log10_prefactor": 16.7}, {"step": "Al* + CH3* → Al(CH3)*", "times": "2", "rev-vdW-DF2": [-0.54, 0.54, 6.4, 7.4, 8.1], "r²SCAN+rVV10": [-0.65, 0.61, 5.6, 6.8, 7.5], "optB88-vdW": [-0.51, 0.57, 6.1, 7.2, 7.9], "RPBE": [-0.55, 0.67, 5.0, 6.2, 7.1], "bonds_at_the_saddle": "Al–C 2.65 Å", "log10_prefactor": 12.2}, {"step": "Ti* → Ti(s)", "reaction_energy_eV": {"rev-vdW-DF2": -0.8, "r²SCAN+rVV10": -0.58, "optB88-vdW": -0.79, "RPBE": -0.67}}, {"step": "1/3 Ti(s) + Al* → 1/3 Al3Ti(s)", "times": "3", "reaction_energy_eV": {"rev-vdW-DF2": -0.56, "r²SCAN+rVV10": -0.66, "optB88-vdW": -0.54, "RPBE": -0.55}}]}, {"dose": "Al(CH3CH(CH2)CH3)3", "sum": "7 Al(CH3CH(CH2)CH3)3(g) + 2 Al(CH3)* → 2 Al(CH3CH(CH2)CH3)2(CH3)(g) + 7 Al* + 17 CH3C(CH2)CH3(g) + 17/2 H2(g)", "steps": [{"step": "Al(CH3CH(CH2)CH3)3(g) → Al(CH3CH(CH2)CH3)3*", "times": "7", "rev-vdW-DF2": [-1.11, 0.0, 4.8, 4.7, 4.7], "r²SCAN+rVV10": [-1.15, 0.0, 4.8, 4.7, 4.7], "optB88-vdW": [-1.21, 0.0, 4.8, 4.7, 4.7], "RPBE": [0.59, 0.59, -8.4, -7.1, -6.1]}, {"step": "Al(CH3CH(CH2)CH3)3* → Al(CH3CH(CH2)CH3)2* + CH3CH(CH2)CH3*", "times": "7", "rev-vdW-DF2": [-0.36, 0.05, 12.3, 12.4, 12.4], "r²SCAN+rVV10": [-0.34, 0.06, 12.2, 12.3, 12.3], "optB88-vdW": [-0.33, 0.07, 12.0, 12.2, 12.2], "RPBE": [-0.72, 0.08, 11.9, 12.0, 12.1], "bonds_at_the_saddle": "Al–C 2.59 Å", "log10_prefactor": 12.8}, {"step": "Al(CH3CH(CH2)CH3)2* → Al(CH3CH(CH2)CH3)* + CH3CH(CH2)CH3*", "times": "5", "note": "Its lowest proposed path had no saddle. Any further barrier is the height of a pose on that path over the lowest one.", "rev-vdW-DF2": [-0.01, 0.01, 12.7, 12.7, 12.8], "r²SCAN+rVV10": [0.01, 0.01, 12.9, 13.0, 13.0], "optB88-vdW": [0.02, 0.04, 12.4, 12.5, 12.6], "RPBE": [-0.1, 0.22, 10.4, 10.8, 11.2], "log10_prefactor": 12.8}, {"step": "Al(CH3CH(CH2)CH3)* → Al* + CH3CH(CH2)CH3*", "times": "5", "rev-vdW-DF2": [0.52, 1.08, 1.5, 3.5, 4.8], "r²SCAN+rVV10": [0.63, 1.25, -0.3, 1.9, 3.6], "optB88-vdW": [0.5, 1.1, 1.3, 3.3, 4.7], "RPBE": [0.52, 1.24, -0.2, 2.1, 3.7], "bonds_at_the_saddle": "Al–C 2.61 Å", "log10_prefactor": 13.0}, {"step": "CH3CH(CH2)CH3* → CH3C(CH2)CH3* + H*", "times": "17", "rev-vdW-DF2": [0.34, 1.0, 3.8, 5.4, 6.6], "r²SCAN+rVV10": [0.34, 1.04, 3.3, 5.0, 6.3], "optB88-vdW": [0.37, 0.99, 3.9, 5.5, 6.7], "RPBE": [0.5, 1.07, 3.0, 4.8, 6.0], "bonds_at_the_saddle": "C–H 1.97 Å", "log10_prefactor": 14.2}, {"step": "CH3C(CH2)CH3* → CH3C(CH2)CH3(g)", "times": "17", "rev-vdW-DF2": [0.53, 0.53, 10.8, 11.6, 12.1], "r²SCAN+rVV10": [0.56, 0.56, 10.5, 11.3, 11.9], "optB88-vdW": [0.58, 0.58, 10.3, 11.1, 11.8], "RPBE": [-0.11, 0.0, 13.0, 13.1, 13.1], "log10_prefactor": 16.2}, {"step": "Al(CH3)* → Al* + CH3*", "times": "2", "rev-vdW-DF2": [0.54, 1.08, 0.7, 2.7, 4.1], "r²SCAN+rVV10": [0.65, 1.27, -1.3, 1.1, 2.7], "optB88-vdW": [0.51, 1.08, 0.7, 2.7, 4.1], "RPBE": [0.55, 1.22, -0.8, 1.5, 3.0], "bonds_at_the_saddle": "Al–C 2.65 Å", "log10_prefactor": 12.2}, {"step": "Al(CH3CH(CH2)CH3)2* + CH3* → Al(CH3CH(CH2)CH3)2(CH3)*", "times": "2", "note": "Its lowest proposed path had no saddle. Any further barrier is the height of a pose on that path over the lowest one. In DFT further bonds parted beyond its top.", "rev-vdW-DF2": [0.25, 0.5, 5.4, 6.3, 7.0], "r²SCAN+rVV10": [0.23, 0.4, 6.6, 7.3, 7.8], "optB88-vdW": [0.27, 0.58, 4.6, 5.6, 6.4], "RPBE": [0.5, 0.95, 0.6, 2.4, 3.6], "log10_prefactor": 10.8}, {"step": "Al(CH3CH(CH2)CH3)2(CH3)* → Al(CH3CH(CH2)CH3)2(CH3)(g)", "times": "2", "rev-vdW-DF2": [1.05, 1.05, 8.8, 10.6, 11.8], "r²SCAN+rVV10": [1.11, 1.11, 8.2, 10.1, 11.4], "optB88-vdW": [1.1, 1.1, 8.3, 10.2, 11.5], "RPBE": [-0.36, 0.0, 13.0, 13.1, 13.1], "log10_prefactor": 19.8}, {"step": "2 H* → H2*", "times": "17/2", "note": "Its top is the highest of several saddles.", "rev-vdW-DF2": [0.25, 0.7, 6.2, 7.6, 8.6], "r²SCAN+rVV10": [0.32, 0.78, 5.4, 7.0, 8.1], "optB88-vdW": [0.21, 0.68, 6.4, 7.8, 8.8], "RPBE": [-0.02, 0.54, 7.9, 9.1, 9.9], "bonds_at_the_saddle": "H–H 0.78 Å", "log10_prefactor": 13.8}, {"step": "H2* → H2(g)", "times": "17/2", "rev-vdW-DF2": [0.05, 0.05, 11.3, 11.2, 11.1], "r²SCAN+rVV10": [0.05, 0.05, 11.3, 11.2, 11.2], "optB88-vdW": [0.06, 0.06, 11.1, 11.1, 11.0], "RPBE": [-0.01, 0.0, 11.9, 11.8, 11.6], "log10_prefactor": 11.7}]}]}, "competing_reactions": {"fastest_steps_of_each_reactant_and_ligand": {"Ti(CH3)2Cp2*": [{"step": "Ti(CH3)2Cp2* → Ti(CH3)2Cp2(g)", "rev-vdW-DF2": [0.65, 0.65, 11.1, 12.1, 12.8], "r²SCAN+rVV10": [0.68, 0.68, 10.8, 11.8, 12.6], "optB88-vdW": [0.75, 0.75, 10.1, 11.3, 12.1], "RPBE": [-0.19, 0.0, 13.0, 13.1, 13.1], "log10_prefactor": 17.8}, {"step": "Ti(CH3)2Cp2* → Ti(CH3)Cp2* + CH3*", "values": "as above"}, {"step": "Ti(CH3)2Cp2* → Ti(CH2)(CH3)Cp2* + H*", "rev-vdW-DF2": [-0.22, 1.14, 1.9, 3.7, 5.1], "r²SCAN+rVV10": [-0.24, 1.18, 1.5, 3.4, 4.8], "optB88-vdW": [-0.18, 1.17, 1.6, 3.5, 4.9], "RPBE": [0.45, 1.49, -1.8, 0.7, 2.4], "bonds_at_the_saddle": "C–H 1.49 Å", "log10_prefactor": 13.8}], "Al(CH3CH(CH2)CH3)3*": [{"step": "Al(CH3CH(CH2)CH3)3* → Al(CH3CH(CH2)CH3)2* + CH3CH(CH2)CH3*", "values": "as above"}, {"step": "Al(CH3CH(CH2)CH3)3* → Al(CH3CH(CH2)CH3)3(g)", "rev-vdW-DF2": [1.11, 1.11, 8.0, 9.9, 11.2], "r²SCAN+rVV10": [1.15, 1.15, 7.6, 9.6, 10.9], "optB88-vdW": [1.21, 1.21, 7.0, 9.1, 10.5], "RPBE": [-0.59, 0.0, 13.0, 13.1, 13.1], "log10_prefactor": 19.7}], "CH3*": [{"step": "CH3* → CH2* + H*", "rev-vdW-DF2": [0.15, 0.98, 3.3, 4.8, 5.8], "r²SCAN+rVV10": [0.12, 0.95, 3.6, 5.0, 6.0], "optB88-vdW": [0.17, 1.08, 2.2, 3.9, 5.1], "RPBE": [0.5, 1.29, 0.0, 2.0, 3.5], "bonds_at_the_saddle": "C–H 1.68 Å", "log10_prefactor": 13.3}, {"step": "CH3* → CH3(g)", "rev-vdW-DF2": [1.94, 1.94, -4.3, -0.9, 1.4], "r²SCAN+rVV10": [1.76, 1.76, -2.4, 0.7, 2.8], "optB88-vdW": [1.95, 1.95, -4.4, -1.0, 1.3], "RPBE": [1.61, 1.61, -0.8, 2.0, 3.9], "log10_prefactor": 16.1}], "(Cp)*": [{"step": "(Cp)* → cyclo[CCHCHCHCH]* + H*", "rev-vdW-DF2": [0.5, 1.02, 3.6, 5.2, 6.3], "r²SCAN+rVV10": [0.49, 1.0, 3.8, 5.3, 6.4], "optB88-vdW": [0.48, 1.1, 2.7, 4.4, 5.6], "RPBE": [0.67, 1.22, 1.5, 3.4, 4.8], "bonds_at_the_saddle": "C–H 1.64 Å", "log10_prefactor": 14.1}], "CH3CH(CH2)CH3*": [{"step": "CH3CH(CH2)CH3* → CH3C(CH2)CH3* + H*", "values": "as above"}]}, "the_precursor_alone": {"about": "One dose and purge of the precursor on the clean face at 400 °C, in rev-vdW-DF2's simulation.", "gases_given_off_less_taken_up_per_nm2": {"H2(g)": 8.0, "Ti(CH3)2Cp2(g)": -1.3, "AlCp(g)": 0.081, "CpH(g)": 0.0079}, "left_on_each_nm2": {"CCC*": 3.2, "Ti(cyclo[CCHCHCHCH])*": 0.93, "C*": 0.21, "Al*": 0.2, "Ti(Cp)*": 0.14}, "one_of_its_routes": "Ti(CH3)2Cp2(g) → Ti(cyclo[CCHCHCHCH])* + 7/3 CCC* + 6 H2(g)", "steps": [{"step": "Ti(CH3)2Cp2(g) → Ti(CH3)2Cp2*", "values": "as above"}, {"step": "Ti(CH3)2Cp2* → Ti(CH3)Cp2* + CH3*", "values": "as above"}, {"step": "Ti(CH3)Cp2* → TiCp2* + CH3*", "values": "as above"}, {"step": "TiCp2* → Ti(Cp)* + (Cp)*", "values": "as above"}, {"step": "Ti(Cp)* → Ti(cyclo[CCHCHCHCH])* + H*", "values": "as above"}, {"step": "(Cp)* → cyclo[CCHCHCHCH]* + H*", "values": "as above"}, {"step": "cyclo[CCHCHCHCH]* → cyclo[CCCHCHCH]* + H*", "rev-vdW-DF2": [-0.14, 0.92, 4.7, 6.1, 7.1], "r²SCAN+rVV10": [-0.17, 1.07, 3.1, 4.8, 6.0], "optB88-vdW": [-0.07, 0.99, 3.9, 5.5, 6.6], "RPBE": [0.19, 1.23, 1.4, 3.4, 4.9], "bonds_at_the_saddle": "C–H 1.39 Å", "log10_prefactor": 14.2}, {"step": "cyclo[CCCHCHCH]* → CCHCHCHC*", "rev-vdW-DF2": [0.36, 0.56, 7.5, 8.5, 9.2], "r²SCAN+rVV10": [0.41, 0.64, 6.6, 7.8, 8.6], "optB88-vdW": [0.35, 0.49, 8.2, 9.1, 9.7], "RPBE": [0.61, 0.61, 6.8, 8.0, 8.9], "bonds_at_the_saddle": "C–C 2.10 Å", "log10_prefactor": 13.4}, {"step": "CCHCHCHC* → CHCHC* + CHC*", "rev-vdW-DF2": [0.39, 1.22, 0.8, 2.9, 4.4], "r²SCAN+rVV10": [0.36, 1.29, 0.0, 2.3, 3.9], "optB88-vdW": [0.29, 1.16, 1.4, 3.4, 4.9], "RPBE": [0.49, 1.27, 0.2, 2.5, 4.1], "bonds_at_the_saddle": "C–C 2.16 Å", "log10_prefactor": 13.6}, {"step": "CHCHC* → CCHC* + H*", "rev-vdW-DF2": [0.21, 1.04, 3.6, 5.3, 6.5], "r²SCAN+rVV10": [0.29, 1.17, 2.1, 4.1, 5.5], "optB88-vdW": [0.2, 1.07, 3.3, 5.0, 6.3], "RPBE": [0.38, 1.18, 2.0, 4.0, 5.4], "bonds_at_the_saddle": "C–H 1.58 Å", "log10_prefactor": 14.4}, {"step": "CCHC* → CCC* + H*", "rev-vdW-DF2": [-0.05, 1.43, -0.7, 1.8, 3.5], "r²SCAN+rVV10": [-0.15, 1.52, -1.5, 1.1, 2.9], "optB88-vdW": [-0.06, 1.46, -1.0, 1.5, 3.3], "RPBE": [0.0, 1.5, -1.4, 1.2, 3.0], "bonds_at_the_saddle": "C–H 1.32 Å", "log10_prefactor": 14.4}, {"step": "CH3* → CH2* + H*", "times": "2", "values": "as above"}, {"step": "CH2* → CH* + H*", "times": "2", "rev-vdW-DF2": [0.23, 0.62, 7.5, 8.5, 9.2], "r²SCAN+rVV10": [0.24, 0.68, 6.9, 7.9, 8.7], "optB88-vdW": [0.27, 0.65, 7.2, 8.2, 8.9], "RPBE": [0.42, 0.71, 6.6, 7.7, 8.5], "bonds_at_the_saddle": "C–H 1.67 Å", "log10_prefactor": 14.0}, {"step": "CH* → C* + H*", "times": "4/3", "rev-vdW-DF2": [0.78, 1.22, 1.5, 3.6, 5.0], "r²SCAN+rVV10": [0.83, 1.34, 0.3, 2.6, 4.2], "optB88-vdW": [0.74, 1.19, 1.8, 3.8, 5.3], "RPBE": [0.88, 1.3, 0.7, 2.9, 4.4], "bonds_at_the_saddle": "C–H 1.82 Å", "log10_prefactor": 14.3}, {"step": "2 CH* → C2H2*", "times": "1/3", "rev-vdW-DF2": [-0.17, 0.6, 6.7, 7.8, 8.6], "r²SCAN+rVV10": [-0.13, 0.7, 5.7, 7.0, 7.9], "optB88-vdW": [-0.13, 0.57, 7.0, 8.1, 8.9], "RPBE": [-0.27, 0.48, 8.0, 8.9, 9.5], "bonds_at_the_saddle": "C–C 2.08 Å", "log10_prefactor": 13.1}, {"step": "C2H2* → CHC* + H*", "times": "1/3", "rev-vdW-DF2": [0.56, 1.04, 4.1, 5.8, 7.0], "r²SCAN+rVV10": [0.61, 1.06, 3.9, 5.6, 6.8], "optB88-vdW": [0.54, 1.05, 4.0, 5.7, 6.9], "RPBE": [0.65, 0.96, 4.9, 6.4, 7.5], "bonds_at_the_saddle": "C–H 1.72 Å", "log10_prefactor": 14.9}, {"step": "CHC* → C2* + H*", "times": "4/3", "rev-vdW-DF2": [0.48, 1.13, 2.6, 4.5, 5.9], "r²SCAN+rVV10": [0.54, 1.21, 1.8, 3.8, 5.3], "optB88-vdW": [0.47, 1.1, 3.0, 4.9, 6.2], "RPBE": [0.53, 1.1, 3.0, 4.8, 6.1], "bonds_at_the_saddle": "C–H 1.83 Å", "log10_prefactor": 14.5}, {"step": "C2* + C* → CCC*", "times": "4/3", "rev-vdW-DF2": [-1.58, 0.79, 4.4, 5.9, 6.9], "r²SCAN+rVV10": [-1.74, 0.88, 3.5, 5.1, 6.3], "optB88-vdW": [-1.57, 0.78, 4.5, 6.0, 7.0], "RPBE": [-1.68, 0.93, 3.0, 4.7, 5.9], "bonds_at_the_saddle": "C–C 2.04 Å", "log10_prefactor": 12.9}, {"step": "2 H* → H2*", "times": "6", "values": "as above"}, {"step": "H2* → H2(g)", "times": "6", "values": "as above"}]}, "by_thermodynamics": {"about": "Each reactant's most favourable overall reaction by itself or with the film, whatever its rate, among the calculated solids and this network's gases, by rev-vdW-DF2's free energy at 300 °C.", "Ti(CH3)2Cp2": {"reaction": "11 Al3Ti(s) + Ti(CH3)2Cp2(g) → 12 TiC(s) + 33 Al(s) + 8 H2(g)", "electronic energy, and free energy at 200, 300 and 400 °C with each gas at 1 bar, in eV": {"rev-vdW-DF2": [-4.27, -10.56, -11.47, -12.38], "r²SCAN+rVV10": [-3.95, -10.24, -11.15, -12.06], "optB88-vdW": [-4.44, -10.72, -11.63, -12.54], "RPBE": [0.05, -6.24, -7.14, -8.06]}, "agreement": "The functionals agree on the sign at 300 °C, where they differ by up to 4.49 eV, or 43% of its mean size."}, "Al(CH3CH(CH2)CH3)3": {"reaction": "12 Al3Ti(s) + Al(CH3CH(CH2)CH3)3(g) → 12 TiC(s) + 37 Al(s) + 27/2 H2(g)", "electronic energy, and free energy at 200, 300 and 400 °C with each gas at 1 bar, in eV": {"rev-vdW-DF2": [0.99, -9.72, -11.3, -12.9], "r²SCAN+rVV10": [1.78, -8.93, -10.51, -12.11], "optB88-vdW": [0.88, -9.83, -11.41, -13.01], "RPBE": [5.29, -5.42, -7.0, -8.6]}, "agreement": "The functionals agree on the sign at 300 °C, where they differ by up to 4.41 eV, or 44% of its mean size."}}, "decomposition_in_the_gas": {"method": "Single points in Gaussian bases in our DFT code, on PBE0-D3(BJ) structures, for the single steps that a search with the learned potential OrbMol-v2 found likeliest. Saddles have transition-state theory's rates, and bonds that break without one a ceiling, from rejoining at every collision. The rates are for 10 Pa of the vapour in 100 Pa of N2, and are forward ones alone, so less is lost where the products rejoin. Surfaces, chains and routes of several steps aren't counted, and can be far faster. Against 5 measured rates of silanes' and aluminium alkyls' eliminations at high pressure, the rates were off by a mean factor of 18.1 in ωB97M-V, 19.8 in PBE0-D3(BJ) and 86.0 in r²SCAN-D4. As free-energy barriers, in ωB97M-V, 8 differences between them of over 0.2 eV (0.68 on average) were 29% off, and 100% had the right sign. So ωB97M-V missed our pass mark (tenfold, with differences under 50% off and 85% right in sign). No transition metal's rate was checked, nor the slowing at low pressure. These rates aren't in the simulation.", "Ti(CH3)2Cp2": {"fastest_at_400_°C": "Ti(CH3)2Cp2 → Ti(CH3)Cp2 + CH3", "log10 of a ceiling on the calculated channels' forward rate per second at 200, 300 and 400 °C": {"ωB97M-V": [1.0, 4.1, 6.0], "PBE0-D3(BJ)": [1.0, 4.1, 6.0], "r²SCAN-D4": [0.5, 3.6, 5.8], "ωB97M(2)": [-0.6, 2.1, 4.5], "CCSD(T)": [-0.4, 2.2, 4.4]}}, "Al(CH3CH(CH2)CH3)3": {"fastest_at_400_°C": "Al(CH3CH(CH2)CH3)3 → AlH(CH3CH(CH2)CH3)2 + CH3C(CH2)CH3", "doubts": ["Some of these results are doubtful; see the notes after them."], "log10 of the calculated channels' forward rate per second at 200, 300 and 400 °C": {"ωB97M-V": [1.4, 3.6, 5.1], "PBE0-D3(BJ)": [2.2, 4.3, 5.7], "r²SCAN-D4": [3.6, 5.4, 6.4], "ωB97M(2)": [1.1, 3.3, 4.9], "CCSD(T)": [1.1, 3.3, 4.9]}, "notes_on_the_results": {"doubts": ["This molecule is one of the check's. At 140 °C and high pressure, ωB97M-V's rate for single molecules is 280 times too fast."]}}}}, "simulated_growth": {"about": "Simulated every 25 °C. Growth is the metal's atoms a nm² in the last cycle, and counts from 0.15. It's unlimited, as in chemical vapour deposition, if it's over 30 or if a dose of the precursor by itself still deposits over a quarter as much after 200 to 1,900 s of it, on the shared steps, which lack any traps or routes that this cycle's add. That deposit may then still be changing, by tenfold or more. What one reactant deposits otherwise is named at about that share, and etching is a net loss of the metal. Such rates assume an endless supply of gas. Self-limited growth needn't be saturated, since the cycle may clear the residues that stop a reactant by itself. A window is where growth is self-limited, the metal's share of the deposit is within 9 at.% of the film's, the precursor doesn't go on depositing with its residues, and no foreign solid is named. One is named only if it's favoured at the end of every dose (in unlimited growth, of the precursor's), among the elements and the incomplete set of compounds, nearly all binary, that were calculated. The face also has to hold over one atom a nm² of each of its foreign elements, even if only in whole ligands, so a solid may be favoured within a window too. Of several, the one that gains most for each of its atoms is named, though another may be more stable. All four functionals put every checked deposition from a halide, a carbonyl or RuO4 too far uphill, by about half of its enthalpy's mean size, so a lack of growth, or etching, may be false even where they agree.", "doubt": "The precursor's carbon has no sink in the model's main runs, so any that stays shuts the face, and limits the growth by assumption. A lack of deposition by the precursor alone, or a window's upper end, is therefore no sign that it's stable. In the other limit, if its carbon can also become graphite with no barrier, which may be too easy, the precursor alone first goes on depositing at 400 °C in rev-vdW-DF2. Only bare C atoms and chains become graphite, so any other fragments can jam the face, and delay that by over 100 K.", "rev-vdW-DF2": {"outcomes": {"50 to 75 °C": "no growth of Al3Ti, with solid TiC favoured", "100 to 175 °C": "no growth of Al3Ti, with solid C favoured; the co-reactant by itself, from the clean face, goes on depositing its own metal", "200 to 325 °C": "the cycles deposit an excess of the co-reactant's metal, with solid C favoured; the co-reactant by itself, from the clean face, goes on depositing its own metal", "350 °C": "no growth of Al3Ti, with solid C favoured; the co-reactant by itself, from the clean face, goes on depositing its own metal", "375 to 550 °C": "the cycles deposit an excess of the co-reactant's metal, with solid C favoured; the co-reactant by itself, from the clean face, goes on depositing its own metal", "575 °C": "the cycles deposit an excess of the co-reactant's metal, off the film's composition, with solid C favoured; the co-reactant by itself, from the clean face, goes on depositing its own metal", "600 to 650 °C": "the cycles deposit an excess of the co-reactant's metal, off the film's composition, with solid TiC favoured; the co-reactant by itself, from the clean face, goes on depositing its own metal"}, "°C": [100, 150, 200, 250, 300, 350, 400], "Ti in a cycle": [0, 0, 0, 0, 0, 0, 0], "Al in a cycle": [0, 0.073, 1.1, 9.2, 47, 0, 400], "Ti from the precursor alone, with no sink for its carbon": [0, 0, 0, 0, 0, 0.015, 0], "Ti from the precursor alone, if its residues can form solids, and its carbon graphite, with no barrier": [0, 0, 0, 0, 0, 0.033, 0.52], "atoms from Al(CH3CH(CH2)CH3)3 alone, in one dose after a long exposure of the clean face": [1.0, 46, 700, 4500, 18000, 48000, 93000], "still_changing_in_the_last_cycle": "300 to 375 °C", "C left in broken ligands by its first dose": [2.8, 3.5, 5.0, 7.3, 9.5, 14, 15], "at_350_°C_where_the_cycles_give_no_growth": {"left_on_each_nm2": {"Al*": 9.2, "CCC*": 5.2, "Al(CH3CH(CH2)CH3)*": 3.2, "Ti(cyclo[CCHCHCHCH])*": 0.087}}}, "r²SCAN+rVV10": {"outcomes": {"50 to 100 °C": "no growth of Al3Ti, with solid TiC favoured", "125 °C": "no growth of Al3Ti, with solid C favoured", "150 to 200 °C": "no growth of Al3Ti, with solid C favoured; the co-reactant by itself, from the clean face, goes on depositing its own metal", "225 to 450 °C": "the cycles deposit an excess of the co-reactant's metal, with solid C favoured; the co-reactant by itself, from the clean face, goes on depositing its own metal", "475 to 550 °C": "the cycles deposit an excess of the co-reactant's metal, with solid Al4C3 favoured; the co-reactant by itself, from the clean face, goes on depositing its own metal", "575 °C": "the cycles deposit an excess of the co-reactant's metal, off the film's composition, with solid Al4C3 favoured; the co-reactant by itself, from the clean face, goes on depositing its own metal", "600 to 650 °C": "the cycles deposit an excess of the co-reactant's metal, off the film's composition, with solid TiC favoured; the co-reactant by itself, from the clean face, goes on depositing its own metal"}, "°C": [100, 150, 200, 250, 300, 350, 400], "Ti in a cycle": [0, 0, 0, 0, 0, 0, 0], "Al in a cycle": [0.012, 0.019, 0.37, 3.7, 20, 46, 150], "Ti from the precursor alone, with no sink for its carbon": [0, 0, 0, 0, 0, 0, 0.021], "Ti from the precursor alone, if its residues can form solids, and its carbon graphite, with no barrier": [0, 0, 0, 0, 0, 0, 0.065], "atoms from Al(CH3CH(CH2)CH3)3 alone, in one dose after a long exposure of the clean face": [0, 0.48, 16, 250, 2000, 9600, 27000], "still_changing_in_the_last_cycle": "325 to 350 and 475 °C", "C left in broken ligands by its first dose": [3.4, 3.5, 3.6, 4.0, 5.4, 8.3, 10], "at_200_°C_where_the_cycles_give_no_growth": {"left_on_each_nm2": {"Al*": 3.9, "Al(CH3CH(CH2)CH3)*": 3.1, "Ti(Cp)*": 2.5, "C*": 0.63}}}, "optB88-vdW": {"outcomes": {"50 °C": "no growth of Al3Ti, with solid TiC favoured", "75 °C": "no growth of Al3Ti, with solid C favoured", "100 to 175 °C": "no growth of Al3Ti, with solid C favoured; the co-reactant by itself, from the clean face, goes on depositing its own metal", "200 to 275 °C": "the cycles deposit an excess of the co-reactant's metal, with solid C favoured; the co-reactant by itself, from the clean face, goes on depositing its own metal", "300 to 350 °C": "no growth of Al3Ti, with solid C favoured; the co-reactant by itself, from the clean face, goes on depositing its own metal", "375 to 425 °C": "the cycles deposit an excess of the co-reactant's metal, with solid C favoured; the co-reactant by itself, from the clean face, goes on depositing its own metal", "450 to 550 °C": "the cycles deposit an excess of the co-reactant's metal, with solid Al4C3 favoured; the co-reactant by itself, from the clean face, goes on depositing its own metal", "575 to 600 °C": "the cycles deposit an excess of the co-reactant's metal, off the film's composition, with solid Al4C3 favoured; the co-reactant by itself, from the clean face, goes on depositing its own metal", "625 to 650 °C": "the cycles deposit an excess of the co-reactant's metal, off the film's composition, with solid TiC favoured; the co-reactant by itself, from the clean face, goes on depositing its own metal"}, "°C": [100, 150, 200, 250, 300, 350, 400], "Ti in a cycle": [0, 0, 0, 0, 0.0061, 0, 0], "Al in a cycle": [0, 0.097, 1.3, 6.5, 0.46, 0, 400], "Ti from the precursor alone, with no sink for its carbon": [0, 0, 0, 0, 0, 0.019, 0], "Ti from the precursor alone, if its residues can form solids, and its carbon graphite, with no barrier": [0, 0, 0, 0, 0.0052, 0.11, 1.4], "atoms from Al(CH3CH(CH2)CH3)3 alone, in one dose after a long exposure of the clean face": [0.57, 28, 570, 5000, 23000, 69000, 140000], "still_changing_in_the_last_cycle": "250 to 325 and 375 °C", "C left in broken ligands by its first dose": [4.1, 3.9, 5.0, 6.6, 8.7, 13, 15], "at_350_°C_where_the_cycles_give_no_growth": {"left_on_each_nm2": {"Al*": 13, "CCC*": 5.4, "Al(CH3CH(CH2)CH3)*": 3.2}}}, "RPBE": {"outcomes": {"50 to 275 °C": "no growth of Al3Ti", "300 to 650 °C": "no growth of Al3Ti, with solid TiC favoured"}, "°C": [100, 150, 200, 250, 300, 350, 400], "Ti in a cycle": [0, 0, 0, 0, 0, 0, 0], "Al in a cycle": [0, 0, 0, 0, 0, 0, 0], "Ti from the precursor alone, with no sink for its carbon": [0, 0, 0, 0, 0, 0, 0.012], "Ti from the precursor alone, if its residues can form solids, and its carbon graphite, with no barrier": [0, 0, 0, 0, 0, 0, 0.025], "still_changing_in_the_last_cycle": "475 to 500 °C", "C left in broken ligands by its first dose": [0, 0, 0, 0, 0, 0.0074, 0.037], "at_400_°C_where_the_cycles_give_no_growth": {"left_on_each_nm2": {"CCC*": 1.1, "Al*": 0.17}, "most_limiting_step": "The face is still slowly filling with C, of which the doses remove less than they bring."}}, "rev-vdW-DF2, if every adsorbate crowds every other": {"50 to 100 °C": "no growth of Al3Ti, with solid TiC favoured", "125 °C": "no growth of Al3Ti, with solid C favoured", "150 to 400 °C": "no growth of Al3Ti, with solid C favoured; the co-reactant by itself, from the clean face, goes on depositing its own metal", "425 °C": "no growth of Al3Ti, with solid TiC favoured; the co-reactant by itself, from the clean face, goes on depositing its own metal", "450 °C": "no growth of Al3Ti, with solid C favoured; the co-reactant by itself, from the clean face, goes on depositing its own metal", "475 to 650 °C": "no growth of Al3Ti, with solid TiC favoured; the co-reactant by itself, from the clean face, goes on depositing its own metal"}}, "one_simulated_cycle": {"about": "Cycle 43 of rev-vdW-DF2's simulation at 400 °C, on each nm². Only the largest amounts are given.", "doses": [{"dose": "Ti(CH3)2Cp2", "gases_given_off_less_taken_up": {"CH3C(CH2)CH3(g)": 0.12, "H2(g)": 0.058}, "left_after_its_purge": {"Al*": 9.4, "CCC*": 5.3}, "change_in_solids": {"Al(s)": 0.17}}, {"dose": "Al(CH3CH(CH2)CH3)3", "gases_given_off_less_taken_up": {"CH3C(CH2)CH3(g)": 1200, "H2(g)": 600, "Al(CH3CH(CH2)CH3)3(g)": -400, "CH3CH(CH3)CH3(g)": 0.014}, "left_after_its_purge": {"Al*": 9.4, "CCC*": 5.3, "Al(CH3CH(CH2)CH3)*": 0.15}, "change_in_solids": {"Al(s)": 400}}]}, "simulated_window_up_to_400_°C": {"rev-vdW-DF2": "none", "r²SCAN+rVV10": "none", "optB88-vdW": "none", "RPBE": "none", "agreement": "No functional has one.", "rev-vdW-DF2, if every adsorbate crowds every other": "none"}}